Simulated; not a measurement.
{"formula": "Pu2AsS", "space_group": "R-3m", "property": "plasma frequency and Fermi velocity", "method": {"name": "r²SCAN", "program": "The DFT code and BoltzTraP2 26.3.1", "known_error": "In our tests on 28 metals, its plasma frequencies missed the measured ones by 13% in the median and were mostly too high, most of all in the magnets Fe and FeSn, at 1.7 and 2.6 times the measured."}, "notes": ["BoltzTraP2 interpolated the bands from 338 irreducible k-points. The sums over the Fermi surface are at 300 K, without spin–orbit coupling. The plasma frequency is Drude's, unscreened. All electrons are taken to have one mean free path λ, which isn't calculated. Correlations that make electrons heavier are left out.", "In reality an actinide's 5f bands are much changed by spin–orbit coupling and by correlation, which are left out, so these figures are only a rough guide wherever those bands reach the Fermi level.", "These are the figures of the magnetic order that is given, and can change much with that order.", "The remaining notes are on the crystal's structure and ground state.", "A partly filled 5f shell has several states in r²SCAN, and a calculation can end in one that is up to 0.1 eV per atom above the lowest, with another gap and another ranking of the magnetic orders. In our tests, r²SCAN's volumes for metals with moments on plutonium ran from 6% too small to 10% too large.", "The ground state's moments on plutonium are the spins alone, without the orbital moments that spin–orbit coupling brings. The real moments on plutonium, and their order, may be quite different, and in many such metals they vanish.", "DFT can miss strong correlation in the 5f bands of plutonium, so the real states at the Fermi level may be quite different.", "r²SCAN can give a metal moments that are too large, or that the real one lacks, and can choose the wrong order."], "caution": "Some of these results are doubtful; see the notes after them.", "structure": {"cell": {"a": 4.064, "c": 20.304}, "sites": [["Pu", "6c", 0, 0, 0.2487], ["As", "3a", 0, 0, 0], ["S", "3b", 0, 0, 0.5]], "relaxed_in": "r²SCAN", "starting_structure": "a calculated one from the Alexandria database"}, "values": {"plasma_frequency_eV": 0.99, "rms_fermi_velocity_1e5_m_per_s": 0.76, "resistivity_times_mean_free_path_1e-16_ohm_m2": 39.5, "lowest_plasma_frequency_eV": 0.16, "highest_plasma_frequency_eV": 1.21, "resistivity_times_mean_free_path_along_best_axis_1e-16_ohm_m2": 26.6, "resistivity_times_mean_free_path_along_worst_axis_1e-16_ohm_m2": null}, "ground_state": {"method": "r²SCAN", "program": "dft", "energy_above_hull_meV_per_atom": 13, "magnetic_order": "antiferromagnetic"}, "notes_on_the_results": {"notes": ["The plasma frequency is 1.21 eV in the ab plane and 0.16 along c, with a root mean square of 0.99. On their own k-mesh, these sums have 1.56 states per eV and atom at the Fermi level.", "The resistivity times λ is 26.6 × 10⁻¹⁶ Ω m² in the ab plane and 1300 along c, with a harmonic mean of 39.5. A product of over 999 isn't given as a value, since it is only rough, and the k-mesh's noise can make it far too low.", "A plasma frequency under 0.2 eV may be mostly the k-mesh's noise."]}, "run_times": {"this_property": ["r²SCAN single point with band energies, 5 runs (8 atoms, 432 k-points, spin-polarised): from 24 s (bands at 111 k-points) to 52 s (bands at 320 k-points) on 16 vCPUs (Intel Xeon), summing to 3.4 min.", "BoltzTraP2, band interpolation and Boltzmann transport, 3 runs (8 atoms, 14 bands): from 4 s (49 irreducible k-points) to 5 s (338 irreducible k-points) on 4 vCPUs (Intel Xeon), summing to 13 s.", "Together these used 55 vCPU-minutes."]}}